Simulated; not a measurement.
{"formula": "La16Co5Ir3", "space_group": "Cm", "property": "Bader charges", "method": {"name": "r²SCAN, with Bader's analysis of the density", "program": "our DFT code", "known_error": "In our tests on over 100 crystals, our DFT code's and VASP's mean charges of an element differed by 0.01 e in the median, and by about 0.3 e at most, in perchlorates, where our DFT code's match a calculation with all the electrons."}, "notes": ["Sites are numbered by element in the order of the structure's list, and are given only where an element's atoms differ by 0.05 e or more.", "A Bader charge is not an oxidation state: in a salt it's usually smaller, and in an alloy it also counts how the atoms share the space.", "Our own script averages the atoms' charges, and gives any maximum of the density on a bond between two like atoms of a non-metal or metalloid to those atoms.", "Electrons between the atoms, as in an electride, count as an atom's unless the density has a maximum there.", "The values leave out spin–orbit coupling.", "The remaining notes are on the crystal's structure and ground state.", "r²SCAN puts the magnetic metals Cr, Fe and Co too low in energy beside many of their compounds, so one that has been made can seem unstable, most of all where that element is among its competing phases."], "caution": "The crystal's structure or ground state is in some doubt; see the notes after the results.", "structure": {"cell": {"a": 14.144, "b": 8.255, "c": 13.153, "beta": 90.58}, "sites": [["La", "2a", 0, 0, 0], ["La", "2a", -0.0052, 0, 0.5045], ["La", "2a", 0.1596, 0, 0.774], ["La", "2a", 0.3117, 0, 0.2796], ["La", "2a", 0.4716, 0, 0.5229], ["La", "2a", 0.5068, 0, 0.0244], ["La", "2a", 0.6517, 0, 0.7809], ["La", "2a", 0.8132, 0, 0.2657], ["La", "4b", 0.0702, 0.2443, 0.2756], ["La", "4b", 0.2314, 0.2682, 0.0176], ["La", "4b", 0.2417, 0.2304, 0.5238], ["La", "4b", 0.4127, 0.2485, 0.7745], ["Co", "2a", 0.1535, 0, 0.3977], ["Co", "2a", 0.3216, 0, 0.6623], ["Co", "2a", 0.6573, 0, 0.1605], ["Co", "4b", 0.0755, 0.2504, 0.8947], ["Ir", "2a", 0.8253, 0, 0.8908], ["Ir", "4b", 0.4005, 0.2527, 0.3918]], "relaxed_in": "r²SCAN", "starting_structure": "a calculated one from the Alexandria database"}, "values": {"mean_charges_e": {"La": 0.89, "Co": -1.64, "Ir": -2.02}, "charges_of_unlike_sites_e": {"La1": 0.77, "La2": 0.85, "La3": 0.84, "La4": 0.93, "La5": 0.93, "La6": 0.82, "La7": 0.83, "La8": 1.01, "La9": 0.95, "La10": 0.85, "La11": 0.89, "La12": 0.94, "Co1": -1.59, "Co2": -1.7, "Co3": -1.72, "Co4": -1.59}, "mean_basin_volumes_Å3": {"La": 33.0, "Co": 27.2, "Ir": 34.5}}, "ground_state": {"method": "r²SCAN", "program": "our DFT code", "energy_above_hull_meV_per_atom": 86, "magnetic_order": "ferrimagnetic"}, "notes_on_the_results": {"notes": ["The remaining notes are on the crystal's structure and ground state.", "DFT often gives a metal weak moments that the real one lacks, so this one's may not be real."]}, "run_times": {"this_property": ["Our DFT code, r²SCAN single point with Bader charges, with its SCF unconverged (24 atoms, 120 k-points, spin-polarised): 31 min on 16 vCPUs (Intel Xeon).", "Our DFT code, r²SCAN single point with Bader charges (24 atoms, 120 k-points, spin-polarised): 36 min on 32 vCPUs (Intel Xeon).", "Together these used 28 vCPU-hours."]}}